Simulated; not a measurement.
{"formula": "BiNiSc2O6", "space_group": "R3", "property": "magnetic ordering temperature, exchange couplings and magnons", "method": {"name": "r²SCAN+U (U = 2.4 eV on Ni) fit to collinear orders' energies, with a classical Monte Carlo", "program": "The DFT code and UppASD 6.0.2", "known_error": "On oxides and fluorides with a U it was mostly too low, and came within a quarter of the measured ordering temperature for 7 of 9 in our first test but only 1 of 11 in a second, where it gave 0.1 to 2 times the measured one, and it was far too high for a ferromagnetic iodide."}, "notes": ["The couplings are from the energies of collinear orders, with the relaxed crystal held. 14 runs were made, in cells of up to 40 atoms. The k-meshes have 40 to 90 points.", "The Curie–Weiss temperature is much rougher than an ordering temperature, and can have the wrong sign where couplings compete.", "With the same couplings, quantum spins S would have mean-field and Curie–Weiss temperatures (S + 1)/S times as large as these classical ones.", "With a U the couplings and magnons may still be too strong. Classical spins order too low, which can hide that in the temperature.", "The values leave out spin–orbit coupling.", "The remaining notes are on the crystal's structure and ground state.", "In our tests on oxides of divalent Mn or Ni, the gap in r²SCAN with a U was mostly too narrow, by up to 1.8 eV.", "r²SCAN+U can choose the wrong magnetic order, or give one to a crystal that really has none."], "caution": "Some of these results are doubtful; see the notes after them.", "structure": {"cell": {"a": 5.413, "c": 14.401}, "sites": [["Bi", "3a", 0, 0, 0], ["Ni", "3a", 0, 0, 0.4884], ["Sc", "3a", 0, 0, 0.2792], ["Sc", "3a", 0, 0, 0.7883], ["O", "9b", 0.0058, 0.6986, 0.886], ["O", "9b", 0.0279, 0.3, 0.389]], "relaxed_in": "r²SCAN+U (U = 2.4 eV on Ni)", "starting_structure": "a calculated one from the Alexandria database"}, "values": {"neel_temperature_K": null}, "ground_state": {"method": "r²SCAN+U", "program": "dft", "energy_above_hull_meV_per_atom": 114, "magnetic_order": "antiferromagnetic"}, "notes_on_the_results": {"notes": ["The fit is too poor for any of the figures below to be given as a value. Such a misfit comes from couplings of more than two spins, from orbitals that are filled differently in different orders, or from longer couplings than could be fitted.", "They are fitted to E = −Σ J e·e over pairs of unit vectors, so a positive J favours parallel spins. There are 4 couplings, out to 9.4 Å, which take in those of longer bonds. Of the couplings, 1 is too small to tell from none, and taken as none. The fit misses the energies by 3.4 meV per spin, where those energies span 42 meV per spin. The spins are Ni 1.0 μB, as their shares of the net moment when all are parallel.", "The chief couplings in meV, each with the first atom's number of such neighbours and how their spins lie: Ni–Ni +6.32 (6 at 5.41 Å, parallel), −3.25 (6 at 5.73 Å, opposed), +2.07 (6 at 7.88 Å, opposed).", "All of one atom's couplings add up to: Ni +45.0 meV. In such a sum each counts as positive where it favours this order. In the model, parallel spins lie 7.1 meV per spin above this order, with the structure held.", "In the model this order is stable against every small turn, so no spiral, canting or other order lies lower.", "In a classical Monte Carlo (UppASD) it orders at 120 K, against 174 K in mean field. The Curie–Weiss temperature is +119 K for these classical spins.", "Magnons, by UppASD's linear spin-wave theory without anisotropy: their band is 126 meV wide, and long waves travel at 16 km/s in the fastest direction and 10 in the slowest."]}, "run_times": {"this_property": ["r²SCAN+U single point, 14 runs (spin-polarised): from 11 s (20 atoms, 81 k-points) to 79 s (40 atoms, 45 k-points) on 16 vCPUs, summing to 10 min.", "UppASD, classical Heisenberg Monte Carlo temperature scan with the model's ground state and spin waves (2 spins and 18 couplings per cell, supercells of some thousands of spins): 26 s on 16 vCPUs (AMD EPYC).", "Together these used 2.8 vCPU-hours."]}}